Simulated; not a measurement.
{"formula": "Fe2Si", "space_group": "P-3m1", "property": "core-level shift in X-ray photoemission", "of": {"line": "Si 2p", "reference": "silicon, in space group 227"}, "method": {"name": "r²SCAN without spin–orbit coupling, with a core electron lifted to the Fermi level on one atom in a supercell of 48 atoms, and the valence electrons relaxed (ΔSCF). Our own script subtracts the reference crystal's result", "program": "VASP 6.6.1, with our DFT code and pydefect 0.10.1 for a charged supercell's images", "known_error": "Our only tests on magnets were ten lines of Fe, Co, Ni, NiO, Co₃Sn₂S₂, CuBi₂O₄ and VN (to which r²SCAN gives moments), of which divalent Cu's lay 1.5 eV below the measured one, and the others from 0.7 below to 0.4 above, while in ionic oxides without moments most lines were about 1 eV too high."}, "notes": ["The spins were started in the crystal's antiferromagnetic order. The reference, silicon, is calculated with no moments allowed, so any shift includes what the moments themselves do.", "The reference is counted from its valence band's top, so the shift is higher than it would be from its Fermi level, by up to its gap. The reference's hole is corrected for its periodic images, and that is subtracted with it.", "A positive shift is a higher binding energy than the reference's. The initial-state part is from the level's depth in the ground state, and the screening part is positive where the hole is screened less well than in the reference. Satellites, vibrations and surfaces are left out.", "The level's depth is from the crystal's own cell, and the screening part from two runs of the supercell with the same settings, with the hole and without. There the hole's atom is a species of its own, and the others may have softer PAW files.", "The reference was calculated at its measured structure.", "The remaining notes are on the crystal's structure and ground state.", "r²SCAN puts the magnetic metals Cr, Fe and Co too low in energy beside many of their compounds, so one that has been made can seem unstable, most of all where that element is among its competing phases.", "r²SCAN can give a metal moments that are too large, or that the real one lacks, and can choose the wrong order."], "values": {"binding_energy_from_the_fermi_level_eV": 99.47, "binding_energy_shift_eV": 0.68, "initial_state_part_eV": 0.71, "screening_part_eV": -0.03, "counted_from": "the Fermi level", "reference_counted_from": "the valence band's top"}, "structure": {"cell": {"a": 3.898, "c": 4.813}, "sites": [["Fe", "1a", 0, 0, 0], ["Fe", "1b", 0, 0, 0.5], ["Fe", "2d", "1/3", "2/3", 0.1789], ["Si", "2d", "1/3", "2/3", 0.6797]], "relaxed_in": "r²SCAN", "starting_structure": "a calculated one from the Materials Project"}, "ground_state": {"method": "r²SCAN", "program": "our DFT code", "energy_above_hull_meV_per_atom": 28, "magnetic_order": "antiferromagnetic"}, "run_times": {"this_property": ["Our DFT code, r²SCAN DFPT permittivity and Born charges with their ground state (2 atoms, 9×9×9 k-mesh, 10×10×10 k-mesh for the field's response in a reduced basis): 9 s on 4 vCPUs (Intel Xeon).", "pydefect, image-charge correction: 2 s on 4 vCPUs (AMD EPYC).", "Its runs, timed or not, include those on its reference."]}}